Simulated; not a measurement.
{"formula": "LiAcTeO5", "space_group": "C2/c", "property": "Bader charges", "method": {"name": "r²SCAN, with Bader's analysis of the density", "program": "our DFT code", "known_error": "In our tests on over 100 crystals, our DFT code's and VASP's mean charges of an element differed by 0.01 e in the median, and by about 0.3 e at most, in perchlorates, where our DFT code's match a calculation with all the electrons."}, "notes": ["A Bader charge is not an oxidation state: in a salt it's usually smaller, and in an alloy it also counts how the atoms share the space.", "Our own script averages the atoms' charges, and gives any maximum of the density on a bond between two like atoms of a non-metal or metalloid to those atoms.", "The values leave out spin–orbit coupling.", "The remaining notes are on the crystal's structure and ground state.", "The gap in r²SCAN is typically 20 to 30% too narrow, by our tests."], "values": {"mean_charges_e": {"Li": 0.9, "Ac": 2.37, "Te": 3.46, "O": -1.35}, "mean_basin_volumes_Å3": {"Li": 3.1, "Ac": 21.6, "Te": 8.3, "O": 14.7}}, "structure": {"cell": {"a": 6.459, "b": 9.505, "c": 7.255, "beta": 106.82}, "sites": [["Li", "4e", 0, 0.3087, 0.25], ["Ac", "4e", 0, 0.6545, 0.25], ["Te", "4a", 0, 0, 0], ["O", "4e", 0, 0.9272, 0.25], ["O", "8f", 0.0942, 0.1848, 0.0867], ["O", "8f", 0.2018, 0.444, 0.4464]], "relaxed_in": "r²SCAN", "starting_structure": "a calculated one from the Alexandria database"}, "ground_state": {"method": "r²SCAN", "program": "our DFT code", "energy_above_hull_meV_per_atom": 0, "magnetic_order": "none"}, "run_times": {"this_property": ["Our DFT code, r²SCAN single point with Bader charges (16 atoms, 192 k-points): 7 s on 16 vCPUs (AMD EPYC)."]}}